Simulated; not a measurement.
{"formula": "Sc4NiPdCu2", "space_group": "R-3m", "property": "electric field gradients and quadrupole couplings", "method": {"name": "r²SCAN", "program": "our DFT code", "known_error": "In our tests on 74 crystals, 83 quadrupole couplings of various elements lay typically 10% from the measured ones, and within 25% four times in five, though small ones can be far off."}, "notes": ["The gradients are for atoms at rest. Vzz is the tensor's principal value of largest size. A coupling is the size of eQVzz/h, for the isotope's tabulated quadrupole moment Q (Stone, IAEA, INDC(NDS)-0833, 2021). A site's number counts its element's sites in the structure's order.", "The gradient at Pd is what is left of large parts that cancel. In our repeats of gradients over 0.3 × 10²¹ V/m² that passed our other checks, our DFT code's and VASP's sizes differed by over a quarter at 3 of 36 sites of Pd and 12 of 55 of Pt.", "The gradient at Ni is less sure than the known error says. In our repeats of gradients over 0.3 × 10²¹ V/m² that passed our other checks, our DFT code's and VASP's sizes differed by over a quarter at 17 of 48 sites of Ni and 12 of 44 of Ir, against 4% of all others."], "caution": "Some of these results are doubtful; see the notes after them.", "values": {"sites": {"Sc1": {"Vzz_1e21_V_per_m2": 0.02}, "Sc2": {"Vzz_1e21_V_per_m2": -0.02}, "Ni": {"Vzz_1e21_V_per_m2": 0.92, "asymmetry": 0.0, "isotope": "61Ni", "quadrupole_coupling_size_MHz": 3.61, "highest_NQR_line_MHz": 1.8}, "Pd": {"Vzz_1e21_V_per_m2": -1.27, "asymmetry": 0.0, "isotope": "105Pd", "quadrupole_coupling_size_MHz": 20.3, "highest_NQR_line_MHz": 6.09}, "Cu": {"Vzz_1e21_V_per_m2": 0.03}}}, "structure": {"cell": {"a": 4.566, "c": 22.356}, "sites": [["Sc", "6c", 0, 0, 0.122], ["Sc", "6c", 0, 0, 0.3723], ["Ni", "3a", 0, 0, 0], ["Pd", "3b", 0, 0, 0.5], ["Cu", "6c", 0, 0, 0.2496]], "relaxed_in": "r²SCAN", "starting_structure": "a calculated one from the Alexandria database"}, "ground_state": {"method": "r²SCAN", "program": "our DFT code", "energy_above_hull_meV_per_atom": 4, "magnetic_order": "none"}, "notes_on_the_results": {"notes": ["By Löwdin's projections, Cu's d orbitals hold 9.69 electrons, and dxy + dx²−y² − (dxz + dyz)/2 − dz² is 0.00, with z along the axis of Vzz. These counts move charge from anions to cations, so they compare only between sites with like neighbours, and to about 0.03 electron. A positive imbalance makes Vzz more positive, but uneven p orbitals, which aren't counted, often outweigh it.", "At Sc1, Sc2, Ni and Pd, a coarser mesh of k-points may change the gradient by up to a quarter, or by 0.04 × 10²¹ V/m² where it is small.", "At Sc1 the asymmetry comes out as 0.00, and 45Sc's coupling and highest NQR line as 0.125 and 0.027 MHz. Only Vzz is given as a value, and it shows only that the gradient is near zero, since in a metal so small a one may be mostly the k-mesh's noise.", "At Sc2 the asymmetry comes out as 0.00, and 45Sc's coupling and highest NQR line as 0.081 and 0.017 MHz. Only Vzz is given as a value, and it shows only that the gradient is near zero, since in a metal so small a one may be mostly the k-mesh's noise.", "At Cu the asymmetry comes out as 0.00, with Vzz along c (towards a neighbouring Sc), and 63Cu's coupling and highest NQR line as 0.176 and 0.088 MHz. Only Vzz is given as a value, and it shows only that the gradient is near zero, since in a metal so small a one may be mostly the k-mesh's noise."]}, "run_times": {"this_property": ["Our DFT code, r²SCAN single point with electric field gradients (8 atoms, 2,916 k-points): 16 s on 16 vCPUs (AMD EPYC).", "Our DFT code, r²SCAN single point with electric field gradients (8 atoms, 1,372 k-points): 36 s on 4 vCPUs (AMD EPYC).", "Our DFT code, r²SCAN single point (8 atoms, 864 k-points): 34 s on 4 vCPUs (AMD EPYC).", "Together these used 8.9 vCPU-minutes."]}}